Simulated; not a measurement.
{"formula": "TaW8Mo3", "space_group": "C2/m", "property": "Bader charges", "method": {"name": "r²SCAN, with Bader's analysis of the density", "program": "our DFT code", "known_error": "In our tests on over 100 crystals, our DFT code's and VASP's mean charges of an element differed by 0.01 e in the median, and by about 0.3 e at most, in perchlorates, where our DFT code's match a calculation with all the electrons."}, "notes": ["Sites are numbered by element in the order of the structure's list, and are given only where an element's atoms differ by 0.05 e or more.", "A Bader charge is not an oxidation state: in a salt it's usually smaller, and in an alloy it also counts how the atoms share the space.", "Our own script averages the atoms' charges, and gives any maximum of the density on a bond between two like atoms of a non-metal or metalloid to those atoms.", "Electrons between the atoms, as in an electride, count as an atom's unless the density has a maximum there.", "The values leave out spin–orbit coupling."], "values": {"mean_charges_e": {"Ta": 0.74, "W": -0.14, "Mo": 0.14}, "charges_of_unlike_sites_e": {"W1": -0.17, "W2": -0.08, "W3": -0.13, "W4": -0.2}, "mean_basin_volumes_Å3": {"Ta": 14.1, "W": 16.6, "Mo": 15.0}}, "structure": {"cell": {"a": 9.526, "b": 4.487, "c": 9.526, "beta": 109.47}, "sites": [["Ta", "2a", 0, 0, 0], ["W", "4i", 0.0829, 0, 0.7476], ["W", "4i", 0.1667, 0, 0.5009], ["W", "4i", 0.2513, 0, 0.2525], ["W", "4i", 0.3313, 0, 0.0002], ["Mo", "2d", 0, 0.5, 0.5], ["Mo", "4i", 0.4163, 0, 0.7489]], "relaxed_in": "r²SCAN", "starting_structure": "a calculated one from the Alexandria database"}, "ground_state": {"method": "r²SCAN", "program": "our DFT code", "energy_above_hull_meV_per_atom": 21, "magnetic_order": "none"}, "run_times": {"this_property": ["Our DFT code, r²SCAN single point with Bader charges (12 atoms, 540 k-points): 30 s on 16 vCPUs (AMD EPYC)."]}}